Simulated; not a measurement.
{"formula": "Zn2Fe3RhO8", "space_group": "R-3m", "property": "Raman spectrum", "method": {"name": "harmonic modes at Γ, from force constants by displacements in r²SCAN+U", "program": "The DFT code, with our own scripts for the modes and their symmetries", "known_error": "In our tests on 11 magnets with a gap, ten of them with a U, half of 62 measured Raman lines were met within 1.2%, and nine in ten within 3.8%."}, "notes": ["Only a few kinds of bond are examined in naming a mode's motion, so it may also stretch others.", "Scattering by magnons is left out.", "The remaining notes are on the crystal's structure and ground state.", "In our tests on oxides, the gap in r²SCAN with a U missed measured ones by 0.5 eV on average, and was about as often too wide as too narrow.", "r²SCAN+U can choose the wrong magnetic order, or give one to a crystal that really has none."], "structure": {"cell": {"a": 5.986, "c": 14.63}, "sites": [["Zn", "6c", 0, 0, 0.373], ["Fe", "9d", 0.5, 0, 0.5], ["Rh", "3a", 0, 0, 0], ["O", "6c", 0, 0, 0.2395], ["O", "18h", 0.155, 0.845, 0.0874]], "relaxed_in": "r²SCAN+U (U = 2.5 eV on Fe)", "starting_structure": "a guess, made by putting other elements into another crystal's structure, and relaxing or resizing it with learned potentials"}, "values": {"lines_allowed_by_symmetry": 9, "strongest_line_cm-1": null, "strongest_line_percent_of_area": null, "strongest_line_efficiency_1e-9_per_cm_per_sr": null, "total_efficiency_1e-9_per_cm_per_sr": null, "lines": [{"frequency_cm-1": 173, "symmetry": "Eg", "kinetic_energy_and_motion": "Zn 95%"}, {"frequency_cm-1": 179, "symmetry": "A1g", "kinetic_energy_and_motion": "Zn 93%"}, {"frequency_cm-1": 335, "symmetry": "Eg", "kinetic_energy_and_motion": "O 100%; stretches Fe–O"}, {"frequency_cm-1": 417, "symmetry": "Eg", "kinetic_energy_and_motion": "O 98%; stretches Fe–O"}, {"frequency_cm-1": 454, "symmetry": "A1g", "kinetic_energy_and_motion": "O 94%; stretches Zn–O and Fe–O"}, {"frequency_cm-1": 504, "symmetry": "Eg", "kinetic_energy_and_motion": "O 99%"}, {"frequency_cm-1": 567, "symmetry": "Eg", "kinetic_energy_and_motion": "O 99%; stretches Fe–O and Zn–O"}, {"frequency_cm-1": 576, "symmetry": "A1g", "kinetic_energy_and_motion": "O 99%"}, {"frequency_cm-1": 655, "symmetry": "A1g", "kinetic_energy_and_motion": "O 100%; stretches Zn–O and Fe–O"}], "optical_modes_by_where_symmetry_allows_them": {"Raman": "4A1g + 5Eg", "infrared": "6A2u + 8Eu", "neither Raman nor infrared": "2A1u + A2g"}}, "ground_state": {"method": "r²SCAN+U", "program": "dft", "energy_above_hull_meV_per_atom": 0, "magnetic_order": "antiferromagnetic"}, "notes_on_the_results": {"notes": ["The lines' areas aren't calculated. The DFT code gives a magnet's only in a GGA, and in PBEsol without a U this one has no gap, or almost none.", "A separate calculation of its harmonic spectrum, by frozen waves, found no imaginary mode at its own wavevectors."]}, "run_times": {"this_property": ["r²SCAN+U finite-difference Γ-point phonons with their ground state (28 atoms, 108 k-points, spin-polarised): 13 min on 16 vCPUs (AMD EPYC).", "PBEsol single point (28 atoms, 32 k-points, spin-polarised): 17 s on 4 vCPUs (AMD EPYC).", "Together these used 3.5 vCPU-hours."]}}